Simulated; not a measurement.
{"formula": "Rb4SiTe4", "space_group": "P4_2/nmc", "property": "lattice thermal conductivity", "of": {"temperature_K": 600}, "method": {"name": "the phonons' Boltzmann equation with three-phonon, four-phonon and isotope scattering, and wave-like tunnelling between branches, on forces from r²SCAN+rVV10", "program": "The DFT code, phono3py 4.13 and FourPhonon 1.3, with our own scripts for the force constants", "known_error": "In our tests near 300 K, some in PBEsol, crystals that were too anharmonic for this method or had imaginary modes came out at 0.3 to 4 times the measured value."}, "notes": ["The crystal is taken as perfectly ordered, and any mixing of its elements on one kind of site, as in a solid solution, would usually lower the conductivity, and greatly if their masses differ widely.", "Wavevectors q are in the reciprocal axes of the conventional cell.", "The values leave out spin–orbit coupling.", "The remaining notes are on the crystal's structure and ground state.", "The gap in r²SCAN+rVV10 is typically 20 to 30% too narrow, by our tests.", "With spin–orbit coupling a gap in r²SCAN+rVV10 is usually too narrow, so it needn't be nearer the real one than the gap without."], "caution": "Some of these results are doubtful; see the notes after them.", "structure": {"origin_choice": 2, "cell": {"a": 10.085, "c": 7.509}, "sites": [["Rb", "8g", 0.25, 0.0218, 0.5808], ["Si", "2a", 0.75, 0.25, 0.75], ["Te", "8g", 0.25, 0.5394, 0.0667]], "relaxed_in": "r²SCAN+rVV10", "starting_structure": "a calculated one from the Alexandria database"}, "values": {"conductivity_W_per_m_K": null}, "ground_state": {"method": "r²SCAN+rVV10", "program": "dft", "energy_above_hull_meV_per_atom": 19, "magnetic_order": "none"}, "notes_on_the_results": {"notes": ["The conductivity isn't settled, since in displacements as large as thermal motion's at 600 K the cubic forces are 35.4% of the harmonic ones, and we trust force constants of the lattice at rest only up to 30%. The fitted force constants give no imaginary phonon.", "Its phonons' widths are on average 9.6% of their frequencies, where we trust this perturbation theory only up to 8%. The solution itself came to 0.34 W/(m K), as a mean over directions. That and the figures below may be far off, and count as no values. In our tests, crystals that were too anharmonic mostly came out at 0.4 to 0.9 times their measured conductivities, but CuI at 4 times. The force constants were fitted to the forces in 66 randomly displaced supercells, with Born charges found by perturbation theory with r²SCAN.", "By direction, the solution came to 0.35 W/(m K) in the plane of a and b, and 0.32 along c.", "The heat capacity is 0.97 MJ/(m³ K). In displacements as large as classical thermal motion's, the cubic forces are 35% of the harmonic ones. The strongest bonds set that figure, which says little of a loosely held atom. Over all the modes, most of which carry little heat, the phonons' widths are on average 9.6% of their frequencies. Four-phonon collisions make 17% of the scattering of those that carry the heat.", "Half of the heat is carried by phonons below 21 cm⁻¹, and nine tenths below 45, in a spectrum that reaches 352 and whose widest gap runs from 153 to 331. Half is carried by free paths of over 5.7 nm, in modes that hold 1.5% of the heat capacity. Half is carried by phonons that are faster than 1.2 km/s, and half by those that live longer than 3.9 ps. These medians follow whichever modes still carry the heat, so more scattering can raise them.", "By frequency, in steps of 10 cm⁻¹ from zero, the shares of the heat are 15, 31, 24, 16, 6, 2 and 2%, with 5% above 70. By branch, counted from the lowest at each wavevector, the first 6 carry 24, 21, 18, 7, 4 and 5%, and the other 48 together 21%.", "These are the 8 modes with the largest shares of the heat on this mesh of 441 wavevectors, each with its number of equivalent wavevectors, its frequency, speed and lifetime, and their joint share: branch 3 at q = (1/7, 0, 1/9), ×8, 16 cm⁻¹, 2.3 km/s, 10 ps, 3.7%; branch 1 at q = (1/7, 0, 0), ×4, 5 cm⁻¹, 0.99 km/s, 93 ps, 3.6%; branch 3 at q = (1/7, 0, 0), ×4, 12 cm⁻¹, 2.4 km/s, 14 ps, 3.2%; branch 2 at q = (1/7, 0, 1/9), ×8, 11 cm⁻¹, 1.8 km/s, 10 ps, 2.3%; branch 2 at q = (1/7, 0, 0), ×4, 9 cm⁻¹, 2.0 km/s, 13 ps, 1.9%; branch 1 at q = (1/7, 1/7, 1/9), ×8, 8 cm⁻¹, 1.1 km/s, 28 ps, 1.9%; branch 2 at q = (2/7, 1/7, 0), ×8, 13 cm⁻¹, 2.1 km/s, 7.9 ps, 1.9%; branch 2 at q = (2/7, 1/7, 1/9), ×16, 16 cm⁻¹, 1.8 km/s, 5.6 ps, 1.9%. The modes nearest Γ also stand for the longer waves that the mesh misses, so their shares, and those of the lowest frequencies, depend on the mesh. The four-phonon rates are sampled at random, so the lifetime and share of a mode that is scattered mostly that way can be far off.", "It would be 17% higher without four-phonon scattering, the same with one isotope of each element, and the same by relaxation times, which treat every collision as resisting the flow. Tunnelling between modes gives 34% of it, or 0.12 W/(m K), which is left out of the shares of the heat above. Our own correction for the longest sound waves, which phono3py's mesh samples poorly, gives 7% of the conductivity. In grains of 100 nm, whose walls scatter every phonon, it is 0.31 W/(m K), or 91% as much. That includes 0.12 W/(m K) of tunnelling, which was calculated again with the walls' scattering added to the modes' widths. Of the heat in those grains, tunnelling aside, half is carried below 23 cm⁻¹ and nine tenths below 48, and the lowest three branches carry 59%. With tunnelling, the conductivity within such a grain is 0.32 W/(m K) along a, 0.32 along b and 0.30 along c. Tunnelling isn't calculated again for the mean values without four-phonon scattering and with one isotope of each element, but is held at 0.12 W/(m K).", "By the fitted force constants, the lowest optical mode at Γ is 19 cm⁻¹, moving the atoms mostly perpendicular to c, with 54% of its kinetic energy on Te and 46% on Rb; and the lowest mode of the waves that double the cell, at M, is 15 cm⁻¹, moving the atoms mostly along c, with 63% of its kinetic energy on Te and 34% on Rb. Under 40 cm⁻¹ the fit can be off by tens of cm⁻¹, and can hide a weak instability. A mode can be low because its atoms are heavy, so these shares needn't show which atom is held most loosely.", "At 600 K its phonons are strongly damped. Heat then also shifts their frequencies, which is left out, and can change the value by a third or more.", "A separate calculation of its harmonic spectrum, by frozen waves, found no imaginary mode at its own wavevectors.", "The remaining notes are on the crystal's structure and ground state.", "The crystal lies 19 meV per atom above another structure of this formula, one built by analogy with a form of Cs₄SiTe₄, in space group P-43n."]}, "run_times": {"this_property": ["Drawing of randomly displaced supercells: 3 s on 4 vCPUs (Intel Xeon).", "r²SCAN+rVV10 single point, 70 runs: from 14 s (54 atoms, 4 k-points) to 90 s (90 atoms, 2×2×2 k-mesh) on 16 vCPUs, summing to 45 min.", "r²SCAN DFPT permittivity and Born charges with their ground state (18 atoms, 24 k-points, further k-points of its own for the field's response): 41 s on 16 vCPUs (Intel Xeon).", "phono3py and FourPhonon, phonon Boltzmann transport with three-phonon scattering and randomly sampled four-phonon processes, after a fit of force constants to given forces (18 atoms, 441 three-phonon q-points): 2.8 min on 16 vCPUs (AMD EPYC).", "Together these used 13 vCPU-hours."]}}